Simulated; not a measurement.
{"material": "amorphous SiO₂/largely crystalline HfO₂ with an oxide layer of 50% Mg and 50% Zr", "family": "dipole layers between amorphous silica and largely crystalline hafnia", "design": {"dopant": "Zr", "codopant": "Mg", "share": 50}, "added_cations_1e14_per_cm2": {"Mg": 3.63, "Zr": 3.63}, "method": "Learned potentials made this structure. NEP89 quenched the two films, and PET-MAD relaxed them, and then, with every mass set to 25 u, melted the middle of the stack at 5000 K, held it at 3200 K for 4.5 ps, cooled it to 1400 K in 9 ps and then to 100 K, and relaxed it. r²SCAN at 500 eV (PAW, Γ point, dipole correction) then relaxed it for up to 12 steps, towards 0.12 eV/Å. Atoms tagged 0 stayed where the potentials put them, and those tagged 2 moved as one body. The undoped stacks' and crystalline oxides' values were calculated beforehand in the DFT code, with the same PAW files. A threshold shift is the vacuum step of a blank, which is the same stack with a layer of HfO₂, less this stack's.", "check_against_measurements": "This method missed its check: for six elements, differences between mean shifts were 0.32 V off, where 0.25 was allowed and predicting no change gives 0.44. That supports a large change's direction, and not its size. The other quantities are unchecked. No measured shift was compared for Zr.", "limits": "There is no silicon channel, gate metal or fixed charge, and the layer was put at the interface by hand. The potentials have no explicit long-range electrostatics. PET-MAD's energies favour large dipoles more than r²SCAN's do, so it probably exaggerates differences between layers. The slab's free faces can set its gap. The melt's height is fixed by an assumed volume for each oxide, which the added thickness mostly repeats.", "note": "This is one small glass. Its step scatters from glass to glass by 0.6 to 1.2 V, depending on the layer, so only the mean of many is a prediction. A state's shares are as the DFT code divides it among the atoms, and another division would give other shares.", "zero_of_the_shifts": "The blank only adds HfO₂ to HfO₂, which should shift nothing, yet its vacuum step lies 0.26 ± 0.05 V from that of the stack with no layer, for an unknown cause. So the zero of these shifts is unsure by about that much, and those from the blank were mostly more negative than the measured ones. This layer's mean shift is negative from the blank and positive from the stack with no layer, so the calculation doesn't show which way it moves a threshold.", "threshold_shift_of_all_cells_V": {"mean": -0.186, "standard_error": 0.068, "cells": 127, "mean_from_the_stack_with_no_layer": 0.075}, "r2SCAN": {"vacuum_step_hafnia_less_silica_eV": -0.912, "slab_gap_eV": 4.319, "highest_filled_state_shares": {"Si": 0.0, "O": 0.95, "Hf": 0.03, "Zr": 0.01, "Mg": 0.01}, "lowest_empty_state_shares": {"Si": 0.02, "O": 0.42, "Hf": 0.24, "Zr": 0.25, "Mg": 0.06}, "threshold_shift_V": -0.355, "largest_force_left_eV_per_angstrom": 0.088, "dopants": {"Mg": {"effective_coordination_number": 4.53, "oxygen_bond_angstrom": 2.027, "share_of_its_oxygens_on_Si": 0.25, "share_of_its_oxygens_on_Hf": 0.62}, "Zr": {"effective_coordination_number": 4.66, "oxygen_bond_angstrom": 2.063, "share_of_its_oxygens_on_Si": 0.47, "share_of_its_oxygens_on_Hf": 0.42}}, "Si_O_Si_bridges": 42, "oxygens_on_one_Si": 12, "O_O_bonds": 0}, "structure_from_the_learned_potentials": {"cell_angstrom": [10.5, 10.5, 29.0], "elements": "Si O Si O O O O O O Si O O Si O O O Si O O O Si O O O Si O O O O O Si O Si Si Si Si Si Si O O O O O Si Si O O O Si O O Si O Si Si O O Si O Si O O O O Si O O O O O Si O O O O Hf O O O O Hf O O Hf O Hf Hf O O O O O Hf O Hf O Hf O Hf Hf Hf O Hf O Hf O Hf O Hf O O Hf O O Hf O Hf O O O O O O Hf Hf Hf Hf O O O O Hf O O O O O O O O O Hf O O Zr O Mg Zr O O O Zr O O O Mg Zr Mg O O O O O Mg", "tags": "11010110011110111000000011111010111100011100100100101001100110111001000112222112122212121111211211121212221122211211221112111221122222221111221211111111111111111111", "positions_angstrom": [[2.807, 4.619, 13.247], [8.908, 2.382, 12.832], [9.562, 9.841, 6.659], [10.471, 8.264, 12.066], [8.583, 8.67, 6.051], [0.438, 6.014, 10.391], [1.655, 4.629, 12.118], [3.155, 3.699, 8.214], [9.185, 4.072, 5.954], [5.12, 7.689, 11.132], [3.226, 10.22, 10.516], [10.245, 0.455, 11.67], [7.702, 7.481, 9.77], [2.905, 9.26, 7.946], [4.191, 7.905, 9.784], [6.163, 3.594, 10.244], [2.946, 8.943, 9.526], [1.441, 1.63, 7.65], [7.373, 2.01, 6.133], [2.531, 6.176, 7.664], [7.741, 3.559, 6.585], [5.068, 5.57, 7.944], [2.299, 7.861, 5.723], [6.284, 1.317, 8.405], [0.37, 9.774, 12.66], [1.277, 3.38, 9.938], [9.246, 7.923, 9.93], [5.341, 6.075, 11.362], [6.658, 6.008, 15.812], [8.574, 0.166, 7.676], [5.471, 5.252, 16.642], [7.752, 3.458, 8.241], [3.469, 10.031, 12.142], [7.041, 2.5, 9.359], [6.552, 5.009, 11.02], [8.722, 1.106, 11.772], [7.122, 0.737, 7.149], [2.515, 6.272, 6.046], [0.587, 4.054, 7.669], [4.179, 0.738, 12.941], [9.297, 1.546, 18.018], [3.04, 5.417, 10.029], [2.121, 0.061, 5.745], [1.067, 1.28, 6.081], [7.84, 3.499, 13.486], [4.037, 5.784, 5.569], [10.129, 0.573, 5.746], [1.482, 8.348, 9.933], [3.575, 5.255, 8.498], [0.416, 9.106, 7.17], [7.374, 4.582, 12.359], [7.108, 8.424, 6.75], [6.328, 7.934, 13.761], [5.492, 5.781, 6.383], [1.964, 9.177, 6.62], [6.676, 8.206, 10.842], [4.01, 5.108, 16.005], [1.657, 3.068, 8.386], [7.347, 8.009, 8.309], [1.586, 4.871, 10.558], [7.54, 5.883, 10.035], [6.373, 9.893, 6.59], [4.328, 8.62, 12.223], [4.276, 4.012, 12.928], [0.197, 7.609, 10.563], [0.985, 2.749, 5.372], [1.237, 5.369, 5.498], [8.074, 1.752, 10.399], [6.233, 7.219, 6.117], [6.572, 4.59, 6.057], [0.334, 4.105, 6.069], [6.55, 2.772, 14.131], [0.875, 5.302, 15.753], [2.388, 8.163, 21.808], [0.625, 3.23, 23.623], [4.137, 7.049, 22.095], [5.882, 5.643, 21.609], [0.645, 9.481, 19.792], [4.155, 1.49, 19.929], [7.641, 0.423, 23.56], [6.02, 0.057, 19.505], [4.133, 3.234, 23.621], [0.631, 0.42, 23.566], [4.13, 1.798, 22.096], [7.637, 1.566, 19.977], [0.637, 7.046, 22.101], [9.318, 5.39, 19.409], [7.629, 3.232, 23.619], [7.567, 4.173, 19.689], [0.526, 4.241, 19.498], [9.391, 6.71, 17.817], [2.389, 1.386, 18.04], [9.379, 4.382, 23.196], [5.976, 3.943, 17.501], [5.872, 5.327, 19.611], [2.375, 0.386, 21.611], [9.447, 0.124, 19.49], [4.052, 2.374, 15.995], [7.644, 2.715, 18.283], [2.379, 4.381, 23.196], [2.427, 0.089, 19.547], [5.881, 2.914, 21.801], [0.705, 8.07, 18.288], [4.129, 5.673, 23.562], [0.627, 1.796, 22.094], [4.143, 8.481, 23.623], [6.139, 8.005, 15.704], [0.666, 2.588, 16.168], [5.882, 4.383, 23.19], [7.636, 8.482, 23.621], [5.887, 8.166, 21.8], [4.164, 8.03, 18.309], [0.632, 1.494, 19.934], [9.38, 5.642, 21.615], [2.37, 5.268, 19.453], [4.227, 4.156, 19.567], [9.39, 9.634, 23.192], [9.39, 8.164, 21.808], [5.399, 6.325, 17.903], [0.619, 6.731, 19.89], [7.592, 6.707, 19.884], [0.642, 8.479, 23.628], [7.677, 9.336, 15.42], [4.126, 2.547, 18.138], [0.624, 2.645, 18.108], [7.632, 1.798, 22.09], [5.89, 9.631, 23.191], [6.078, 8.829, 17.8], [4.298, 9.495, 19.71], [5.884, 0.389, 21.609], [7.628, 5.675, 23.568], [7.637, 7.049, 22.095], [4.133, 0.423, 23.565], [2.378, 2.91, 21.811], [9.385, 0.389, 21.605], [2.373, 5.638, 21.613], [4.107, 6.752, 19.984], [4.147, 7.971, 16.098], [9.546, 9.267, 17.83], [2.425, 3.849, 17.94], [0.631, 5.671, 23.573], [2.388, 9.632, 23.196], [7.731, 9.564, 19.779], [9.379, 2.916, 21.803], [9.439, 5.673, 15.924], [2.771, 6.112, 13.862], [0.186, 3.091, 14.388], [4.562, 2.381, 14.07], [1.973, 9.868, 12.798], [0.931, 8.035, 16.185], [7.798, 10.444, 12.39], [8.067, 8.776, 13.522], [9.058, 7.248, 14.811], [2.456, 9.126, 18.111], [10.046, 9.809, 14.039], [9.734, 9.03, 15.826], [2.427, 6.781, 15.711], [2.391, 3.657, 16.001], [2.218, 3.349, 14.118], [9.095, 4.146, 17.642], [5.976, 1.444, 18.009], [2.432, 6.604, 17.913], [8.914, 4.147, 14.549], [7.9, 8.13, 18.497]]}, "structure_after_r2SCAN": {"cell_angstrom": [10.5, 10.5, 29.0], "elements": "Si O Si O O O O O O Si O O Si O O O Si O O O Si O O O Si O O O O O Si O Si Si Si Si Si Si O O O O O Si Si O O O Si O O Si O Si Si O O Si O Si O O O O Si O O O O O Si O O O O Hf O O O O Hf O O Hf O Hf Hf O O O O O Hf O Hf O Hf O Hf Hf Hf O Hf O Hf O Hf O Hf O O Hf O O Hf O Hf O O O O O O Hf Hf Hf Hf O O O O Hf O O O O O O O O O Hf O O Zr O Mg Zr O O O Zr O O O Mg Zr Mg O O O O O Mg", "tags": "11010110011110111000000011111010111100011100100100101001100110111001000112222112122212121111211211121212221122211211221112111221122222221111221211111111111111111111", "positions_angstrom": [[3.132, 4.465, 13.137], [8.981, 2.301, 12.642], [9.562, 9.841, 6.659], [10.496, 8.22, 12.032], [8.583, 8.67, 6.051], [0.494, 5.928, 10.545], [1.827, 4.432, 12.16], [3.155, 3.699, 8.214], [9.185, 4.072, 5.954], [5.224, 7.62, 11.08], [3.327, 10.145, 10.475], [10.365, 0.373, 11.58], [7.781, 7.42, 9.729], [2.905, 9.26, 7.946], [4.277, 7.838, 9.734], [6.264, 3.519, 10.288], [3.017, 8.867, 9.505], [1.441, 1.63, 7.65], [7.373, 2.01, 6.133], [2.531, 6.176, 7.664], [7.741, 3.559, 6.585], [5.068, 5.57, 7.944], [2.299, 7.861, 5.723], [6.284, 1.317, 8.405], [0.484, 9.724, 12.596], [1.289, 3.34, 9.942], [9.346, 7.818, 9.832], [5.434, 6.013, 11.321], [6.986, 5.709, 15.749], [8.574, 0.166, 7.676], [5.786, 4.92, 16.538], [7.752, 3.458, 8.241], [3.587, 9.94, 12.089], [7.096, 2.453, 9.352], [6.658, 4.95, 11.024], [8.828, 1.009, 11.656], [7.122, 0.737, 7.149], [2.515, 6.272, 6.046], [0.587, 4.054, 7.669], [4.338, 0.634, 12.86], [9.654, 1.266, 17.932], [3.058, 5.392, 10.039], [2.121, 0.061, 5.745], [1.067, 1.28, 6.081], [8.039, 3.418, 13.393], [4.037, 5.784, 5.569], [10.129, 0.573, 5.746], [1.571, 8.24, 9.94], [3.575, 5.255, 8.498], [0.416, 9.106, 7.17], [7.536, 4.569, 12.342], [7.108, 8.424, 6.75], [6.575, 7.714, 13.672], [5.492, 5.781, 6.383], [1.964, 9.177, 6.62], [6.77, 8.146, 10.804], [4.339, 4.796, 15.857], [1.657, 3.068, 8.386], [7.347, 8.009, 8.309], [1.648, 4.789, 10.621], [7.619, 5.825, 10.0], [6.373, 9.893, 6.59], [4.445, 8.535, 12.185], [4.563, 3.851, 12.722], [0.263, 7.53, 10.555], [0.985, 2.749, 5.372], [1.237, 5.369, 5.498], [8.17, 1.625, 10.276], [6.233, 7.219, 6.117], [6.572, 4.59, 6.057], [0.334, 4.105, 6.069], [6.766, 2.702, 14.086], [1.081, 5.041, 15.529], [2.712, 7.741, 21.714], [0.949, 2.808, 23.529], [4.461, 6.628, 22.001], [6.206, 5.221, 21.515], [0.94, 9.104, 19.703], [4.476, 1.092, 19.836], [7.965, 0.001, 23.466], [6.348, -0.329, 19.41], [4.457, 2.812, 23.527], [0.955, -0.001, 23.472], [4.454, 1.377, 22.002], [7.973, 1.173, 19.862], [0.961, 6.625, 22.007], [9.606, 5.013, 19.293], [7.953, 2.811, 23.525], [7.882, 3.765, 19.623], [0.81, 3.868, 19.322], [9.726, 6.42, 17.772], [2.733, 1.01, 17.938], [9.703, 3.96, 23.102], [6.275, 3.604, 17.402], [6.196, 4.928, 19.516], [2.699, -0.036, 21.517], [9.75, -0.211, 19.393], [4.361, 2.077, 15.93], [7.964, 2.37, 18.162], [2.703, 3.96, 23.102], [2.749, -0.293, 19.458], [6.205, 2.492, 21.707], [0.996, 7.725, 18.21], [4.453, 5.252, 23.468], [0.951, 1.374, 22.0], [4.467, 8.06, 23.529], [6.448, 7.726, 15.615], [1.023, 2.368, 16.08], [6.206, 3.962, 23.096], [7.96, 8.06, 23.527], [6.211, 7.744, 21.706], [4.476, 7.664, 18.226], [0.978, 1.102, 19.842], [9.704, 5.22, 21.522], [2.689, 4.922, 19.36], [4.564, 3.766, 19.508], [9.714, 9.213, 23.098], [9.714, 7.742, 21.714], [5.676, 5.951, 17.822], [0.964, 6.342, 19.795], [7.9, 6.316, 19.78], [0.966, 8.057, 23.534], [7.834, 9.223, 15.33], [4.474, 2.178, 18.062], [1.03, 2.252, 18.013], [7.956, 1.376, 21.996], [6.214, 9.21, 23.097], [6.392, 8.47, 17.735], [4.622, 9.11, 19.628], [6.208, -0.032, 21.515], [7.952, 5.253, 23.474], [7.961, 6.628, 22.002], [4.457, 0.001, 23.471], [2.702, 2.488, 21.717], [9.709, -0.033, 21.511], [2.697, 5.216, 21.519], [4.389, 6.36, 19.882], [4.455, 7.654, 16.021], [9.837, 8.965, 17.74], [2.79, 3.504, 17.878], [0.955, 5.249, 23.479], [2.712, 9.21, 23.103], [8.057, 9.182, 19.715], [9.703, 2.495, 21.709], [9.635, 5.489, 15.846], [3.096, 5.957, 13.752], [0.596, 3.23, 14.42], [4.787, 2.248, 13.984], [2.088, 9.767, 12.73], [1.2, 7.755, 16.081], [7.939, 10.33, 12.3], [8.251, 8.704, 13.461], [9.207, 7.125, 14.839], [2.767, 8.755, 18.033], [10.204, 9.736, 14.002], [10.003, 8.837, 15.749], [2.705, 6.531, 15.616], [2.78, 3.386, 15.964], [2.653, 3.19, 14.075], [9.232, 3.936, 17.477], [6.304, 1.089, 17.924], [2.718, 6.242, 17.782], [9.178, 4.015, 14.419], [8.209, 7.77, 18.432]]}, "run_times": ["melt and quench of 2 cells with the learned potential PET-MAD, 64 runs (164 atoms): 2,145 to 4,724 s each on 4 vCPUs (AMD EPYC, Intel Xeon).", "r²SCAN relaxation, 127 runs (164 atoms): 98 to 1,416 s each on 16 vCPUs (AMD EPYC, Intel Xeon).", "HSE06 single point, 4 runs (164 atoms): 370 to 740 s each on 16 vCPUs (AMD EPYC, Intel Xeon)."]}